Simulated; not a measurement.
{"formula": "NiAl6", "space_group": "Cmcm", "property": "plasma frequency and Fermi velocity", "method": {"name": "r²SCAN", "program": "The DFT code and BoltzTraP2 26.3.1", "known_error": "In our tests on 28 metals, its plasma frequencies missed the measured ones by 13% in the median and were mostly too high, most of all in the magnets Fe and FeSn, at 1.7 and 2.6 times the measured."}, "notes": ["BoltzTraP2 interpolated the bands from 8993 irreducible k-points. The sums over the Fermi surface are at 300 K, without spin–orbit coupling. The plasma frequency is Drude's, unscreened. All electrons are taken to have one mean free path λ, which isn't calculated. Correlations that make electrons heavier are left out."], "structure": {"cell": {"a": 7.532, "b": 6.295, "c": 8.849}, "sites": [["Ni", "4c", 0, 0.0328, 0.25], ["Al", "8e", 0.1812, 0, 0], ["Al", "8f", 0, 0.3577, 0.1026], ["Al", "8g", 0.1831, 0.7049, 0.25]], "relaxed_in": "r²SCAN", "starting_structure": "a calculated one from the Alexandria database"}, "values": {"plasma_frequency_eV": 6.18, "rms_fermi_velocity_1e5_m_per_s": 7.47, "resistivity_times_mean_free_path_1e-16_ohm_m2": 10.4, "lowest_plasma_frequency_eV": 5.2, "highest_plasma_frequency_eV": 6.63, "resistivity_times_mean_free_path_along_best_axis_1e-16_ohm_m2": 9.27, "resistivity_times_mean_free_path_along_worst_axis_1e-16_ohm_m2": 13.9}, "ground_state": {"method": "r²SCAN", "program": "dft", "energy_above_hull_meV_per_atom": 84, "magnetic_order": "none"}, "notes_on_the_results": {"notes": ["The plasma frequency is 6.63 eV along a, 6.58 along c and 5.20 along b, with a root mean square of 6.18. On their own k-mesh, these sums have 0.39 states per eV and atom at the Fermi level.", "The resistivity times λ is 9.27 × 10⁻¹⁶ Ω m² along c, 9.29 along a and 13.9 along b, with a harmonic mean of 10.4."]}, "run_times": {"this_property": ["r²SCAN single point with band energies, 19 runs (14 atoms, 240 k-points): from 5 s (bands at 80 k-points) to 29 s (bands at 1,285 k-points) on 16 vCPUs (AMD EPYC), summing to 5.8 min.", "BoltzTraP2, band interpolation and Boltzmann transport, 4 runs (14 atoms, 10 bands): from 14 s (80 irreducible k-points) to 27 s (1,193 irreducible k-points) on 4 vCPUs (AMD EPYC), summing to 82 s.", "BoltzTraP2, band interpolation and Boltzmann transport, 2 runs (14 atoms, 10 bands): 35 s (3,248 irreducible k-points) and 4.7 min (8,993 irreducible k-points) on 32 vCPUs.", "Together these used 4.5 vCPU-hours."]}}